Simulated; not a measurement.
{"formula": "BaMn2P2", "space_group": "I4/mmm", "property": "the elastic constants, and the bulk, shear and Young's moduli, in a hybrid", "method": {"name": "small strains in a hybrid, starting from the crystal as relaxed in PBE0", "program": "dft", "run_in": "PBE0", "as_run": ["The DFT code strained the relaxed crystal in PBE0. Its stresses aren't corrected for its coarse k-mesh, since we make no such correction for a magnetic insulator."], "in_general": "The crystal is strained slightly along each independent direction, in the hybrid that relaxed it and its own magnetic order. Each cell's atoms are relaxed on a coarse k-mesh, and r²SCAN's change of stress on a fine one corrects for that, except in a magnetic or correlated insulator, or where a strain nearly closes r²SCAN's gap. The moduli are Hill's means at 0 K. The DFT code relaxes the crystal and each strained cell's atoms, and gives the stresses. Our own scripts combine them and fit the constants."}, "notes": ["The DFT code strained the relaxed crystal in PBE0. Its stresses aren't corrected for its coarse k-mesh, since we make no such correction for a magnetic insulator."], "structure": {"cell": {"a": 4.097, "c": 13.19}, "sites": [["Ba", "2a", 0, 0, 0], ["Mn", "4d", 0, 0.5, 0.25], ["P", "4e", 0, 0, 0.3579]], "relaxed_in": "PBE0", "starting_structure": "a measured one from the Crystallography Open Database"}, "values": {"bulk_modulus_in_GPa": 53, "shear_modulus_in_GPa": 33, "Young's_modulus_in_GPa": 81}, "notes_on_the_results": {"notes": ["Elastic constants in GPa (atoms relaxed under strains of about 1%, x along a and y in the plane of a and b): C₁₁ = 125, C₁₂ = 13.2, C₁₃ = 28.3, C₃₃ = 88.7, C₄₄ = 22.5, C₆₆ = 38.9.", "A polycrystal, by Hill's mean: bulk modulus 52.9 GPa, shear modulus 32.8 GPa, Young's modulus 81.5 GPa, Poisson's ratio 0.24."]}, "run_times": {"this_calculation": ["PBE0 relaxation in a fixed cell for the elastic constants, 5 runs (5 atoms, 64 k-points, spin-polarised): from 18 s to 34 s (both of those: 3 steps) on 16 vCPUs (AMD EPYC), summing to 2.2 min."]}}